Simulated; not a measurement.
{"property": "capture of carriers at a defect's level", "host": "bixbyite In₂O₃", "formula": "In2O3", "space_group": "Ia-3", "defect": "S on a site of O", "symbol": "S_O", "level": "(+1/0)", "series": ["Capture at the levels of S_O in bixbyite In₂O₃", "Capture at the (+1/0) level of S_O in bixbyite In₂O₃, alone and with a neighbouring defect", "Capture at the (+1/0) level of defects on a site of O in bixbyite In₂O₃", "Capture at the (+1/0) level of S on an anion's site, in several hosts"], "method": "Every value is calculated by DFT, and not measured, in our plane-wave PAW DFT code. Each is under its method's name: the screened hybrid HSE06; DD-r²SCAN, which is r²SCAN with a share of 1/ε∞ = 0.232 of unscreened exact exchange; the middle-range hybrid HISS; or plain r²SCAN, whose gap is too narrow. The cell has 160 sites, on r²SCAN's lattice, with one mean-value k-point and smooth cutoffs centred on 510 eV (HSE06 and HISS) and 540 eV (DD-r²SCAN and r²SCAN). Each charge's start came from a search of many sites, shapes and spins in r²SCAN and HSE06, on an earlier build. HSE06 relaxed those starts. To find two states that a downhill path joins, one charge's structure is then given the other charge and relaxed. Each method relaxed both states at those spins, and followed each along the line through the minima, with closed shells kept unpolarised. Lower electronic states were searched for at both minima's structures, and not at the other points. The points take a looser SCF tolerance than the default, which moved a test's energy by under 0.2 meV. Where the carrier leaves its orbital on the defect, the difference of the two curves is extended as a straight line. Levels have Kumagai and Oba's correction (Phys. Rev. B 89, 195205), and count from that method's own band edges. The ions beyond the cell are added, as a second vibration that a point charge displaces, to the relaxation energies, Huang–Rhys factors, light, barriers and cross-sections. Cross-sections follow Alkauskas, Yan and Van de Walle (Phys. Rev. B 90, 075202), on each method's anharmonic curves. All take HSE06's electron–phonon coupling with the bands within 26 meV of the edge, uncorrected for the cell's charge, and a point charge's Sommerfeld factor at HSE06's harmonic mean mass. That analysis is by our own code. There is no spin–orbit coupling, dispersion term, vibrational entropy or narrowing of the gap by vibrations.", "lab_check": {"result": "This kind missed most of the marks that were set before it was compared with measurements. Only its levels passed. The figures are HSE06's, mostly for Si, Ge and GaN, and no gate oxide or silicon nitride was checked.", "levels": "Passed in HSE06 and DD-r²SCAN, and missed in the other two. 55 of 57 were found, and missed by 0.13 eV on average (10% of the gap), and by up to 0.67. DD-r²SCAN's missed by 0.13, HISS's by 0.18 and r²SCAN's by 0.28. Differences within a host missed by 0.14 eV, which is 90% of their mean size, though those over 0.2 eV had the right sign in 93% of pairs. The only three in oxides (Ga₂O₃ and ZnO) were all about 0.4 eV too shallow (34 to 71% of their depth). HSE06's gaps of GaN and AlN are 8% too narrow, and the other hybrids' 5 to 16% too wide. Oxides' gaps may be further off.", "relaxation_energies": "Missed. 20 were too large by 0.17 eV on average (53% of the measured mean), as an offset and not a factor, and the other hybrids' were larger still. In GaN about 0.07 eV of that comes from how the measured ones are defined. Changes within a host were good to 28%, and those over 0.1 eV had the right sign in 96% of pairs. Ten phonon energies were 37% too low, largely as they leave out the ions beyond the cell.", "light": "Missed. All 16 energies were too low, by 0.45 eV on average (17%; DD-r²SCAN's missed by 12% and HISS's by 11%) and by up to 1.3 in ZnO, though changes over 0.2 eV within a host all had the right sign. Ten widths in GaN were within 11% on average, but their order was unreliable.", "cross_sections": "Missed badly. 30 of 44 got a value. The 16 that release under three times their relaxation energy were off by a median factor of 10, and by up to 10⁵. The other 14 were off by a median factor of about 6,000, and by up to 10¹⁰ or more, nearly all too low, as were all 7 at attractive centres.", "barriers": "Missed. The cross-sections' own had a value for only 11, which missed by 0.02 eV on average, or as much as their size. Of the 16 classical barriers on the curves, 8 were under 0.1 eV, and the rest were 0.12 to 2.3 eV. So a high barrier or a small cross-section here doesn't show that the real capture is slow."}, "known_error": "A random sample, of 69 levels of 25 defects, was repeated in HSE06 in a cell about twice as large, at one k-point. In gaps over 2 eV the levels moved by 0.3% of the gap on average, the relaxation energies by 1.5% of their mean and the barriers by 5% of theirs. In narrower gaps those were 1.3%, 7% and 27%, the last mostly in a few cases. Cross-sections typically moved under twofold, but at worst by over 10⁵ (in Ge). By the later, fuller set of those repeats, about one in nine distances between the minima, and one in seven Huang–Rhys factors, moved by 10% or more. Searching 26 crossings in all coordinates changed their barriers by about 20% of their mean, and lowered 5 by over 0.1 eV. In a small cell, VASP's HSE06 repeated 172 sums of the two relaxation energies to 0.3% of their mean in the wider gaps, and to 0.5% in the narrower. In one more it ended in another electronic state, and was 55% higher. A barrier that rests on an extended curve is rough. Searching 61 defects again, with three times the random moves, found a lower state at 7 of their 183 stable charges (4%).", "definitions": "Q is the mass-weighted distance along the straight line from the higher charge's minimum (x = 0) to the lower's (x = 1). A charge's relaxation energy is its energy at the other's structure above its own minimum. Its phonon energy is from the cell's curvature along Q about that minimum, and its Huang–Rhys factor counts the phonons in its relaxation. A barrier on the curves is the least classical energy at which the two states meet, with the carrier at its band's edge. Tunnelling or a crossing off the line can make a real activation energy far lower, and a repulsive centre's field adds to it. Marcus's is (released − λ)²/4λ, for the mean relaxation energy λ, where the two are within twofold. A capture is inverted if it releases more than the final charge's relaxation energy. Light's energies are vertical ones, between the level and that band's edge. They're given where they lie in the gap and both charges keep the carrier on the defect, and don't show that it glows. A width is at half height, for a Gaussian. It takes one vibration along the line for all those in the cell, and so is narrower than they would give wherever soft and stiff ones both take part. A cross-section is for direct capture by many phonons alone, into one final structure, and is the coefficient over √(3kT/m), with the density-of-states mass. It leaves out capture through excited or hydrogen-like states, other vibrations, Auger capture and light, so a real one can be far larger. The carrier is taken to be in its band, though many oxides trap holes by themselves. A host's atom between the sites, with an empty site beside it, has sometimes just swung aside by about 1 Å, with its bonds whole. A small v is a vacancy.", "notes_with_values_in_HSE06_unless_they_name_another_method": ["In this host HSE06 traps a hole with no defect, about 0.12 eV from its band's edge. So a defect binds one only by as much as its level is deeper than that."], "band_gap_eV": {"HSE06": 2.6, "DD-r²SCAN": 3.52, "HISS": 3.55, "r²SCAN": 1.67}, "level_above_valence_band_eV": {"HSE06": 1.01, "DD-r²SCAN": 1.44, "HISS": 1.36, "r²SCAN": 0.44}, "distance_between_the_minima_u½Å": {"HSE06": 3.39, "DD-r²SCAN": 3.49, "HISS": 3.62, "r²SCAN": 2.9}, "longest_move_of_an_atom_Å": {"HSE06": 0.33, "DD-r²SCAN": 0.34, "HISS": 0.37, "r²SCAN": 0.25}, "part_of_each_relaxation_energy_from_ions_beyond_the_cell_eV": 0.22, "states": [{"charge": 1, "net_spin_μB": 1, "structure_in_HSE06": "One S lies 0.54 Å from a 4-fold site of O, with 4 In at 2.36 to 2.81 Å and 2 O at 2.38 to 2.89 Å.", "relaxation_is_a_rough_one_from_an_extended_curve_in": "r²SCAN", "relaxation_energy_eV": {"HSE06": 0.84, "DD-r²SCAN": 0.92, "HISS": 1.0, "r²SCAN": 0.61}, "phonon_energy_meV": {"HSE06": 24, "DD-r²SCAN": 25, "HISS": 25, "r²SCAN": 22}, "Huang_Rhys_factor": {"HSE06": 29.0, "DD-r²SCAN": 31.0, "HISS": 34.0, "r²SCAN": 21.0}}, {"charge": 0, "net_spin_μB": 0, "structure_in_HSE06": "One S lies on a 4-fold site of O, with 4 In at 2.35 to 2.48 Å and 4 O at 2.87 to 3.00 Å.", "relaxation_energy_eV": {"HSE06": 1.34, "DD-r²SCAN": 1.43, "HISS": 1.57, "r²SCAN": 1.01}, "phonon_energy_meV": {"HSE06": 30, "DD-r²SCAN": 30, "HISS": 31, "r²SCAN": 29}, "Huang_Rhys_factor": {"HSE06": 41.0, "DD-r²SCAN": 43.0, "HISS": 47.0, "r²SCAN": 31.0}}], "electron_capture": {"reaction": "S_O(+1) + e⁻ → S_O(0)", "centre": "attractive", "energy_released_eV": {"HSE06": 1.6, "DD-r²SCAN": 2.08, "HISS": 2.19, "r²SCAN": 1.23}, "barrier_on_the_curves_eV": {"HSE06": 0.01, "DD-r²SCAN": 0.06, "HISS": 0.05, "r²SCAN": 0.01}, "Marcus's_barrier_eV": {"HSE06": 0.06, "DD-r²SCAN": 0.17, "HISS": 0.16, "r²SCAN": 0.05}, "emitted_light_eV": {"HSE06": 0.26, "DD-r²SCAN": 0.64, "HISS": 0.61, "r²SCAN": 0.22}, "absorbed_light_that_frees_the_carrier_eV": {"HSE06": 2.43, "DD-r²SCAN": 2.99, "HISS": 3.19}, "doubts_on_the_cross_section": "An attractive centre often captures much faster through its hydrogen-like states.", "direct_multiphonon_cross_section_at_300_K_cm²": {"HSE06": 6.9e-15, "DD-r²SCAN": 1.8e-15, "HISS": 2.4e-15, "r²SCAN": 5.7e-15}, "its_range_among_the_hybrids_in_decades": 0.6, "in_HSE06": {"coupling_eV_per_u½Å": 0.01, "coupling_taken_at": "S_O(0)", "Sommerfeld_factor_at_300_K": 7.3, "coefficient_at_300_K_cm³_per_s": 1.7e-07, "cross_section_cm²": {"150 K": 1.4e-14, "450 K": 4.4e-15}, "its_activation_energy_near_300_K_eV": -0.03}}, "hole_capture": {"reaction": "S_O(0) + h⁺ → S_O(+1)", "centre": "neutral", "energy_released_eV": {"HSE06": 1.01, "DD-r²SCAN": 1.44, "HISS": 1.36, "r²SCAN": 0.44}, "barrier_rests_on_an_extended_curve_in": "HSE06, DD-r²SCAN, HISS and r²SCAN", "barrier_on_the_curves_eV": {"HSE06": 0.02, "HISS": 0.06, "r²SCAN": 0.02}, "Marcus's_barrier_eV": {"HSE06": 0.0, "DD-r²SCAN": 0.02, "HISS": 0.0, "r²SCAN": 0.04}, "emitted_light_eV": {"HSE06": 0.17, "DD-r²SCAN": 0.53, "HISS": 0.36}, "its_width_at_0_K_eV": {"DD-r²SCAN": 0.37}, "absorbed_light_that_frees_the_carrier_eV": {"HSE06": 2.35, "DD-r²SCAN": 2.88, "HISS": 2.93, "r²SCAN": 1.45}, "direct_multiphonon_cross_section_at_300_K_cm²": {"HSE06": 2.2e-15, "DD-r²SCAN": 1.2e-16, "HISS": 7.4e-16, "r²SCAN": 1.3e-15}, "its_range_among_the_hybrids_in_decades": 1.3, "in_HSE06": {"coupling_eV_per_u½Å": 0.0057, "coupling_taken_at": "S_O(+1)", "Sommerfeld_factor_at_300_K": 1.0, "coefficient_at_300_K_cm³_per_s": 1.1e-08, "cross_section_cm²": {"150 K": 2.9e-15, "450 K": 1.8e-15}, "its_activation_energy_near_300_K_eV": -0.01}}, "agreement_between_methods": {"the_level_lies": {"in the gap's lower half": "HSE06, DD-r²SCAN, HISS and r²SCAN"}, "the_lower_barrier_on_the_curves_is": {"neither, within 0.05 eV or both too high": "HSE06, HISS and r²SCAN", "the electron's": "DD-r²SCAN"}, "the_electron's_capture_is": {"inverted": "HSE06, DD-r²SCAN, HISS and r²SCAN"}, "the_hole's_capture_is": {"inverted": "HSE06, DD-r²SCAN and HISS", "not inverted": "r²SCAN"}, "range_of_λ_among_the_hybrids_as_percent_of_its_mean": 17}, "atoms_in_HSE06": {"orbital_that_takes_the_carrier": "By Löwdin's projections at x = 0.5 and one k-point, which can make like atoms differ, it has 37% on S1 (mostly p), 30% on O1 (mostly p) and 6% on O2 (mostly p), and 3% on the half of the atoms that is furthest from the defect.", "bonds_and_near_distances_that_change_most_Å_from_+1_to_0": ["S1–O1 2.38 → 2.87", "In4–S1 2.808 → 2.484", "In5–O1 2.330 → 2.147", "In1–O1 2.349 → 2.234", "In1–O3 2.170 → 2.268", "O3–In4 2.219 → 2.302", "In6–O2 2.223 → 2.153"], "columns": "atom | place at x = 0, in Å from the defect's middle | move to x = 1, in Å | moments at x = 0 and 1, in μB | Bader charges likewise", "nearest_atoms": ["S1 | 0.00 0.00 0.00 | 0.10 0.19 0.25 | 0.38 0.00 | -0.74 -0.97", "In1 | 2.11 -0.74 -0.77 | -0.15 -0.04 -0.06 | 0.01 0.00 | 1.88 1.88", "O1 | 0.16 -1.61 -1.75 | 0.07 -0.10 -0.14 | 0.39 0.00 | -1.12 -1.31", "In2 | -1.34 -0.71 1.97 | 0.00 0.02 0.02 | 0.01 0.00 | 1.91 1.90", "In3 | -1.37 2.04 -0.45 | 0.03 0.00 0.03 | 0.01 0.00 | 1.91 1.89", "In4 | 1.41 1.55 1.87 | -0.02 0.01 0.00 | 0.03 0.00 | 1.92 1.89", "O2 | 0.20 2.99 0.86 | 0.01 0.13 0.03 | 0.04 0.00 | -1.30 -1.32", "O3 | 2.98 0.77 0.52 | 0.04 -0.04 -0.04 | 0.01 0.00 | -1.31 -1.32", "O4 | -0.21 0.75 3.12 | -0.03 0.00 0.10 | 0.03 0.00 | -1.30 -1.31", "In5 | 1.38 -2.89 -3.27 | -0.03 -0.01 -0.02 | 0.01 0.00 | 1.97 1.97", "In6 | -1.17 4.40 1.88 | 0.00 0.03 0.00 | 0.00 0.00 | 1.98 1.98"]}, "curves_in_HSE06": {"columns": "x | Q in u½Å | the cell's energy in eV above its own minimum, of S_O(+1) | of S_O(0). Brackets mark a point that the curve leaves out, as one charge's electrons are changing their state there or before it, and a dash one that wasn't obtained.", "points": ["-2.10 | -7.12 | (3.599) | –", "-1.18 | -4.02 | (1.133) | –", "-0.81 | -2.74 | 0.623 | (3.136)", "-0.44 | -1.49 | 0.172 | 2.281", "0.00 | 0.00 | 0.000 | 1.115", "0.25 | 0.85 | 0.047 | 0.633", "0.50 | 1.70 | 0.175 | 0.286", "0.75 | 2.54 | 0.368 | 0.073", "1.00 | 3.39 | 0.615 | 0.000", "1.35 | 4.57 | (1.021) | 0.154", "1.68 | 5.69 | – | 0.626", "1.99 | 6.75 | – | 1.433", "2.29 | 7.78 | – | 2.641"]}, "host_crystal": {"primitive_cell_Å": ["5.0785 5.0785 5.0785", "5.0785 -5.0785 -5.0785", "-5.0785 5.0785 -5.0785"], "supercell_matrix": [[-1, 1, 0], [-1, -1, -2], [-1, -2, -1]], "nearest_image_Å": 14.4, "means_over_directions_in_r²SCAN": {"optical_permittivity": 4.31, "static_permittivity": 10.5, "mean_longitudinal_optical_phonon_meV": 70}, "masses_of_one_band_and_valley_in_HSE06": {"electron": {"density_of_states": 0.22, "harmonic_mean": 0.22}, "hole": {"density_of_states": 5.0, "harmonic_mean": 4.4}}}, "notes_on_the_results": {"notes_with_values_in_HSE06_unless_they_name_another_method": ["S_O(+1) is never the lowest charge (a negative U), by at least 0.54 eV: +2 and 0 are equal at 1.54 eV from the valence band's edge."]}, "run_times": ["HSE06 relaxation and search for lower electronic states in our DFT code, 3 runs (160 atoms): 23 to 26 s each on one H100.", "HSE06 in our DFT code: both charges' relaxations, the points of both curves, and the searches for lower electronic states (160 atoms): 188 s on one H100.", "HSE06 relaxation of the perfect supercell, and band edges in the primitive cell, in our DFT code (160 atoms): 18 s on one H200.", "HSE06 electron–phonon couplings with the band edges in our DFT code (160 atoms): 246 s on one H100.", "DD-r²SCAN in our DFT code: both charges' relaxations, the points of both curves, and the searches for lower electronic states (160 atoms): 244 s on one H100.", "DD-r²SCAN relaxation of the perfect supercell, and band edges in the primitive cell, in our DFT code (160 atoms): 17 s on one H100.", "HISS in our DFT code: both charges' relaxations, the points of both curves, and the searches for lower electronic states (160 atoms): 245 s on one H100.", "HISS relaxation of the perfect supercell, and band edges in the primitive cell, in our DFT code (160 atoms): 38 s on one H200.", "r²SCAN in our DFT code: both charges' relaxations, the points of both curves, and the searches for lower electronic states (160 atoms): 954 s on 32 vCPUs (AMD EPYC 9755).", "r²SCAN relaxation of the perfect supercell, and band edges in the primitive cell, in our DFT code (160 atoms): 28 s on 32 vCPUs (AMD EPYC)."]}